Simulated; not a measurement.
{"property": "how strain changes a hop's barrier", "host": "zinc-blende BN", "formula": "BN", "defect": "Fe on a site of B paired with a vacancy of B", "symbol": "Fe_B–v_B", "method": "Plane-wave PAW DFT, in a supercell of 256 sites with one k-point away from Γ, Gaussian smearing of 0.01 eV and no symmetry, at 0 K and without vibrations, dispersion or spin–orbit coupling. The starts are the lowest form and the highest saddle of the lowest path for long-range travel that a search with elastic bands had found in r²SCAN, without strain and with an older build. That path keeps the vacancy within 3.7 Å of the guest. r²SCAN relaxed the atoms to 0.005 eV/Å without strain, and to 0.01 at each strain of the series. The saddle, to twice those forces, came from a minimum-mode search that tested its curvature and order once but not its ends, and was mostly followed by relaxations across that mode and our own Newton steps along it. HSE06 and PBEsol each moved the atoms again, without strain. Each method has its own lattice and elastic constants, and its cutoff's middle is 570 eV in r²SCAN, 510 eV in HSE06 and 510 eV in PBEsol. Each relaxed cell was searched for lower electronic states, with an open shell's net spin held. A strained one starts from the unstrained structure and magnetic order, so another form may come lower under strain. Dipoles come from the stress less the perfect supercell's, averaged over the defect's own symmetry. Charged formation energies have Kumagai and Oba's correction, with r²SCAN's static permittivity and its slope in the strain. Their dipoles take the band edge's own slope, in place of the program's estimated offset. A barrier is a plain difference of energies.", "known_error": "This kind missed its check against measurements. The main methods missed five measured migration volumes, all small, by 93% of their mean size on average. Only one was in a host with a gap, germanium, where r²SCAN has the right sign but over twice the size. No saddle's anisotropy was checked. A migration volume can depend on the supercell's size, mostly in oxides and Ge. In r²SCAN a larger supercell changed 13 of 77 migration volumes by over 10% and 0.5 Å³, with a median of 19% among those. Ten of them were among the 32 in oxides, and two among the five in Ge.", "definitions": "Strain and stress are positive in tension. The conventional cell's a lies along x and its b in the plane of x and y, and tensors are listed as xx, yy, zz, yz, xz and xy. The elastic dipole is minus the formation energy's slope in the strain, with the atoms' chemical potentials fixed. The relaxation volume is that energy's slope in the pressure, where 1 Å³ is 6.24 meV/GPa. It's the crystal's change of volume at a fixed number of sites. An atom's listed neighbours are only its nearest, and may leave out bonds that are over about a tenth longer. So these volumes and the series leave out the new site that a vacancy's atom may take elsewhere, which its formation volume and enthalpy would include. A charged defect's values depend on where its electrons go, and have the Fermi level tied to the valence band's top unless they name the conduction band. Where a strain splits either edge, dipoles and slopes take its mean. The barrier is the saddle's energy over the lowest form's, which needn't lie beside it, and leaves out the defect's formation. The migration dipole is the saddle's less the mean over the lowest form's orientations, and a positive migration volume means that pressure raises the barrier. Under biaxial strain the crystal is a film on the named plane with a free face, and under uniaxial stress a bar along the named direction with free sides, both by linear elasticity. Slopes are for the printed orientation under each equivalent plane or direction. The series takes at each sign the one that lowers the energy most, as if the defect could turn, and does so for the form and the saddle separately, so it gives the easiest copy of this hop, which needn't be enough for long-range travel. The barrier's slopes hold only while a strain splits the lowest form's orientations by less than kT.", "notes": ["This charge needn't be the stable one at a given Fermi level."], "host_crystal": {"space_group": "F-43m", "a_b_c_Å": {"r²SCAN": [3.61, 3.61, 3.61], "HSE06": [3.596, 3.596, 3.596], "PBEsol": [3.606, 3.606, 3.606]}, "volume_per_atom_Å3": {"r²SCAN": 5.88, "HSE06": 5.81, "PBEsol": 5.86}, "bulk_modulus_GPa": {"r²SCAN": 390, "HSE06": 404, "PBEsol": 386}, "elastic_constants_in_r²SCAN_GPa": {"C11": 823, "C12": 174, "C44": 467}, "band_gap_eV": {"r²SCAN": 5.0, "HSE06": 5.8, "PBEsol": 4.29}, "gap_under_pressure_meV_per_GPa": {"r²SCAN": 3.3, "HSE06": 3.3, "PBEsol": 2.7}}, "lowest_form": {"charge": -3, "net_spin_μB": 1, "structure_in_r²SCAN": {"point_group_within_0.04_Å": "mm2", "in_words": "One Fe lies between the sites, with 1 N at 1.72 Å, 4 N at 1.93 Å, 2 B at 1.94 Å and 1 N at 2.11 Å. A site of B, which in the perfect crystal has 4 neighbours at a mean 1.56 Å, is empty, with 4 N at 1.69 to 1.74 Å from its middle. A second has the same distances. The largest moments, in μB, are 0.64 on Fe and 0.24 on N.", "nearest_atoms_Å": ["Fe 0.00 0.00 0.41", "N 0.00 0.00 -1.31", "N -1.88 -1.88 -1.19", "N 1.88 1.88 -1.19", "N 0.13 -1.89 0.78", "N 1.89 -0.13 0.78", "N -1.89 0.13 0.78", "N -0.13 1.89 0.78", "B 1.05 -1.05 1.66", "B -1.05 1.05 1.66", "N 0.00 0.00 2.52"]}, "Bader_charges_and_volumes_in_r²SCAN": "Fe +1.23 e and 6.9 Å³; the perfect host's B +2.26 e and 1.5 Å³; the perfect host's N -2.26 e and 10.3 Å³", "elastic_dipole_eV": {"r²SCAN": [24.0, 24.0, 27.6, 0.0, 0.0, -9.5], "HSE06": [24.5, 24.5, 28.8, 0.0, 0.0, -9.8], "PBEsol": [22.1, 22.1, 25.3, 0.0, 0.0, -9.0]}, "relaxation_volume_Å3": {"r²SCAN": 10.3, "HSE06": 10.3, "PBEsol": 9.6}, "relaxation_volume_with_the_Fermi_level_at_the_conduction_band_Å3": {"r²SCAN": 8.7, "HSE06": 8.7, "PBEsol": 8.3}}, "saddle": {"charge": -3, "net_spin_μB": 1, "structure_in_r²SCAN": {"point_group_within_0.04_Å": "1", "in_words": "One Fe has 4 N at 1.73 to 1.83 Å, and lies 0.20 Å from a site of B, which in the perfect crystal has 4 neighbours at a mean 1.56 Å. One B lies between the sites, with 1 N at 1.38 Å. A site of B, which in the perfect crystal has 4 neighbours at a mean 1.56 Å, is empty, with 4 N at 1.58 to 1.71 Å from its middle. A site of B, which in the perfect crystal has 4 neighbours at a mean 1.56 Å, is empty, with 4 N at 1.64 to 1.70 Å from its middle. The host's other largest moves are N by 0.36 Å. The largest moments, in μB, are 0.75 on Fe.", "nearest_atoms_Å": ["Fe -0.08 0.54 -1.97", "B 0.25 -0.17 0.66", "N -1.14 -0.17 0.65", "N 1.05 -0.19 -0.87", "N 0.89 -0.28 2.42", "N 0.90 1.62 0.59", "N 0.91 -2.00 0.77", "N -1.08 1.70 2.54", "N -1.08 -2.04 -1.25", "N -1.16 -0.31 -3.11", "N -1.08 1.70 -1.04", "N 0.90 1.69 -3.01"]}, "Bader_charges_and_volumes_in_r²SCAN": "Fe +1.25 e and 7.5 Å³; B +2.10 e and 2.1 Å³", "elastic_dipole_eV": {"r²SCAN": [44.4, 21.2, 23.6, 2.8, 10.0, 0.3], "HSE06": [45.2, 21.2, 23.7, 2.6, 10.8, 0.6], "PBEsol": [41.1, 18.8, 21.3, 2.1, 9.5, 0.6]}, "relaxation_volume_Å3": {"r²SCAN": 12.2, "HSE06": 11.9, "PBEsol": 11.2}, "relaxation_volume_with_the_Fermi_level_at_the_conduction_band_Å3": {"r²SCAN": 10.6, "HSE06": 10.3, "PBEsol": 9.9}}, "hop": {"largest_moves_between_its_ends": "B by (0.0, -1.8, -1.7) Å", "barrier_eV": {"r²SCAN": 4.55, "HSE06": 4.56, "PBEsol": 4.46}, "migration_dipole_eV": {"r²SCAN": [19.3, -3.9, -1.6, 2.8, 10.0, 0.3], "HSE06": [19.3, -4.6, -2.1, 2.6, 10.8, 0.6], "PBEsol": [18.0, -4.3, -1.8, 2.1, 9.5, 0.6]}, "migration_volume_Å3": {"r²SCAN": 1.9, "HSE06": 1.7, "PBEsol": 1.6}, "slopes_of_the_barrier": {"meV_per_%_of_biaxial_strain": {"(0 0 1)": {"r²SCAN": -160, "HSE06": -156, "PBEsol": -145}, "(0 1 0)": {"r²SCAN": -194, "HSE06": -192, "PBEsol": -181}, "(1 0 0)": {"r²SCAN": 136, "HSE06": 153, "PBEsol": 144}}, "meV_per_%_of_strain_under_uniaxial_stress": {"[1 1 0]": {"r²SCAN": -83, "HSE06": -84, "PBEsol": -80}, "[1 -1 0]": {"r²SCAN": -78, "HSE06": -73, "PBEsol": -67}, "[1 0 -1]": {"r²SCAN": 2, "HSE06": 10, "PBEsol": 3}, "[0 1 1]": {"r²SCAN": 41, "HSE06": 51, "PBEsol": 52}, "[0 1 -1]": {"r²SCAN": 96, "HSE06": 102, "PBEsol": 94}, "[1 0 1]": {"r²SCAN": -197, "HSE06": -204, "PBEsol": -186}}}, "classical_rates_with_an_assumed_prefactor_of_1e13_per_s": {"at_400_°C": {"log10_of_hops_per_s": {"r²SCAN": -21.1, "HSE06": -21.1, "PBEsol": -20.4}, "factor_at_1_GPa_of_pressure": {"r²SCAN": 0.82, "HSE06": 0.84, "PBEsol": 0.84}, "range_of_the_methods_in_decades": 0.7}}}, "agreement_of_the_methods": "Each of the defect's volumes and slopes has 3 methods. Of the 14 that aren't close to zero, they agree on every sign, and their range is a median 9% of the largest size.", "series_in_r²SCAN": {"hydrostatic_pressure": {"volume_change_%": [-1.5, 0.0, 1.5], "pressure_GPa": [6.04, 0.0, -5.69], "lowest_form": {"mean_distance_from_Fe_to_its_1_nearest_N_Å": [1.708, 1.716, 1.724], "mean_distance_from_an_empty_site_of_B_to_its_neighbours_Å": [1.703, 1.715, 1.728]}, "saddle": {"mean_distance_from_Fe_to_its_4_nearest_N_Å": [1.779, 1.787, 1.794], "mean_distance_from_an_empty_site_of_B_to_its_neighbours_less_any_that_has_left_its_site_Å": [1.647, 1.659, 1.672]}, "barrier_eV": [4.623, 4.555, 4.485]}, "biaxial_strain_on_(0 0 1)_unless_another_is_named": {"strain_%": [-2.0, -1.0, 0.0, 1.0, 2.0], "stress_GPa": [-19.91, -9.59, 0.0, 8.9, 17.17], "volume_change_per_unit_strain": 1.58, "lowest_form": {"plane": ["(0 0 1)", "(0 0 1)", null, "(0 1 0)", "(0 1 0)"], "mean_distance_from_Fe_to_its_1_nearest_N_Å": [1.71, 1.713, 1.716, 1.727, 1.739], "mean_distance_from_an_empty_site_of_B_to_its_neighbours_Å": [1.693, 1.704, 1.715, 1.729, 1.743]}, "saddle": {"plane": ["(1 0 0)", "(1 0 0)", null, "(0 1 0)", "(0 1 0)"], "mean_distance_from_Fe_to_its_4_nearest_N_Å": [1.773, 1.78, 1.787, 1.795, 1.804], "mean_distance_from_an_empty_site_of_B_to_its_neighbours_less_any_that_has_left_its_site_Å": [1.635, 1.647, 1.659, 1.674, 1.689]}, "barrier_eV": [4.295, 4.438, 4.555, 4.362, 4.138]}, "uniaxial_stress_along_[1 1 0]_unless_another_is_named": {"strain_%": [-1.0, 0.0, 1.0], "stress_GPa": [-9.6, 0.0, 8.99], "volume_change_per_unit_strain": 0.79, "lowest_form": {"direction": ["[1 1 0]", null, "[1 -1 0]"], "mean_distance_from_Fe_to_its_1_nearest_N_Å": [1.716, 1.716, 1.719], "mean_distance_from_an_empty_site_of_B_to_its_neighbours_Å": [1.71, 1.715, 1.722]}, "saddle": {"direction": ["[0 1 -1]", null, "[1 0 1]"], "mean_distance_from_Fe_to_its_4_nearest_N_Å": [1.784, 1.787, 1.792], "mean_distance_from_an_empty_site_of_B_to_its_neighbours_less_any_that_has_left_its_site_Å": [1.653, 1.659, 1.667]}, "barrier_eV": [4.57, 4.555, 4.428]}}, "run_times": ["r²SCAN relaxation and search for lower states of the perfect supercell, in the DFT code (256 atoms): 100 s on 8 vCPUs (AMD EPYC).", "r²SCAN relaxation and search for lower states, in the DFT code (255 atoms): 247 s on 8 vCPUs (AMD EPYC 9755).", "r²SCAN relaxations and searches for lower states under strain of the perfect supercell, in the DFT code, 8 runs (256 atoms): 153 to 431 s each on 8 vCPUs (AMD EPYC).", "r²SCAN relaxations and searches for lower states under strain, in the DFT code (255 atoms): 1,787 s on 8 vCPUs (AMD EPYC 9755).", "r²SCAN saddle search and search for lower states, in the DFT code (255 atoms): 3,062 s on 8 vCPUs (AMD EPYC 9755).", "r²SCAN saddle searches and searches for lower states under strain, in the DFT code (255 atoms): 4,711 s on 8 vCPUs (AMD EPYC 9755).", "HSE06 relaxation and search for lower states of the perfect supercell, in the DFT code (256 atoms): 29 s on one H200.", "HSE06 relaxation and search for lower states, in the DFT code (255 atoms): 33 s on one H100.", "HSE06 saddle search and search for lower states, in the DFT code (255 atoms): 73 s on one H100.", "PBEsol relaxation and search for lower states of the perfect supercell, in the DFT code (256 atoms): 63 s on 8 vCPUs (AMD EPYC).", "PBEsol relaxation and search for lower states, in the DFT code (255 atoms): 144 s on 8 vCPUs (AMD EPYC 9755).", "PBEsol saddle search and search for lower states, in the DFT code (255 atoms): 328 s on 8 vCPUs (Intel Xeon 6975P-C)."]}